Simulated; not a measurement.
{"material": "amorphous SiO₂/largely crystalline HfO₂ with an oxide layer of 75% Dy and 25% Sm", "family": "dipole layers between amorphous silica and largely crystalline hafnia", "design": {"dopant": "Dy", "codopant": "Sm", "share": 25}, "added_cations_1e14_per_cm2": {"Dy": 5.44, "Sm": 1.81}, "method": "Learned potentials made this structure. NEP89 quenched the two films, and PET-MAD relaxed them, and then, with every mass set to 25 u, melted the middle of the stack at 5000 K, held it at 3200 K for 4.5 ps, cooled it to 1400 K in 9 ps and then to 100 K, and relaxed it. r²SCAN in our DFT code at 500 eV (PAW, Γ point, dipole correction) then relaxed it for up to 12 steps, towards 0.12 eV/Å. Atoms tagged 0 stayed where the potentials put them, and those tagged 2 moved as one body. The undoped stacks' and crystalline oxides' values were calculated beforehand in our DFT code, with the same PAW files. A threshold shift is the vacuum step of a blank, which is the same stack with a layer of HfO₂, less this stack's. The learned potential is poor for open 4f shells, so it melted Y in place of Dy, and only the DFT relaxation tells the two apart. There Dy is trivalent, with its 4f electrons held in the core, so their levels are left out of the gap. The learned potential is poor for open 4f shells, so it melted Y in place of Sm, and only the DFT relaxation tells the two apart. There Sm is trivalent, with its 4f electrons held in the core, so their levels are left out of the gap.", "check_against_measurements": "This method missed its check: for six elements, differences between mean shifts were 0.32 V off, where 0.25 was allowed and predicting no change gives 0.44. That supports a large change's direction, and not its size. The other quantities are unchecked. Measured with Dy alone, in other stacks: about −0.25 V from a 1 nm cap, of which an unknown share reached the interface (Van Elshocht et al., Journal of Vacuum Science and Technology B 27, 209, 2009). No measured shift was compared for Sm.", "limits": "There is no silicon channel, gate metal or fixed charge, and the layer was put at the interface by hand. The potentials have no explicit long-range electrostatics. PET-MAD's energies favour large dipoles more than r²SCAN's do, so it probably exaggerates differences between layers. The slab's free faces can set its gap. The melt's height is fixed by an assumed volume for each oxide, which the added thickness mostly repeats.", "note": "This is one small glass. Its step scatters from glass to glass by 0.6 to 1.2 V, depending on the layer, so only the mean of many is a prediction. A state's shares are as our DFT code divides it among the atoms, and another division would give other shares.", "caution": "Some of these results are doubtful; see the notes after them.", "zero_of_the_shifts": "The blank only adds HfO₂ to HfO₂, which should shift nothing, yet its vacuum step lies 0.26 ± 0.05 V from that of the stack with no layer, for an unknown cause. So the zero of these shifts is unsure by about that much, and those from the blank were mostly more negative than the measured ones.", "threshold_shift_of_all_cells_V": {"mean": -0.396, "standard_error": 0.062, "cells": 128, "mean_from_the_stack_with_no_layer": -0.131}, "r2SCAN": {"vacuum_step_hafnia_less_silica_eV": -0.643, "slab_gap_eV": 4.239, "highest_filled_state_shares": {"O": 0.94, "Si": 0.0, "Hf": 0.05, "Dy": 0.0, "Sm": 0.0}, "lowest_empty_state_shares": {"O": 0.39, "Si": 0.0, "Hf": 0.58, "Dy": 0.01, "Sm": 0.02}, "threshold_shift_V": 0.189, "largest_force_left_eV_per_angstrom": 0.057, "dopants": {"Dy": {"effective_coordination_number": 5.64, "oxygen_bond_angstrom": 2.286, "share_of_its_oxygens_on_Si": 0.35, "share_of_its_oxygens_on_Hf": 0.65}, "Sm": {"effective_coordination_number": 5.44, "oxygen_bond_angstrom": 2.353, "share_of_its_oxygens_on_Si": 0.25, "share_of_its_oxygens_on_Hf": 0.67}}, "Si_O_Si_bridges": 43, "oxygens_on_one_Si": 10, "O_O_bonds": 0}, "structure_from_the_learned_potentials": {"cell_angstrom": [10.5, 10.5, 30.0], "elements": "O O Si Si Si O O O Si O O Si O O Si O Si O Si Si O O O O O Si O Si O O O O Si O Si Si O O Si O O O O Si O O O O O O Si O O Si O O O O O O Si O Si O Si Si O O O Si Si O O O O O O O Hf O O Hf O Hf O Hf Hf O Hf O Hf Hf O O Hf O O O Hf O O O O O O Hf O O Hf O O Hf O O Hf O Hf O Hf O Hf Hf Hf O Hf O Hf O O O Hf O O O O O O O O O Hf O O Hf O Dy O Dy O O Dy O Dy O Dy Sm O Sm O O O Dy O O", "tags": "11100011100110011011101000011110000000100010011110101111001111101011100022111121112122111221121122212221122111211111211112212211121212112211111211111111111111111111", "positions_angstrom": [[4.869, 9.708, 11.09], [9.857, 0.582, 10.909], [0.905, 6.509, 11.455], [5.177, 0.056, 7.175], [10.236, 8.836, 7.561], [8.065, 0.122, 8.874], [6.641, 2.92, 12.944], [1.916, 10.395, 10.832], [7.979, 7.182, 15.967], [1.141, 4.42, 7.954], [4.697, 5.555, 5.994], [5.278, 3.704, 12.527], [8.819, 2.75, 11.361], [2.021, 5.082, 5.59], [1.091, 3.98, 6.388], [1.669, 7.921, 11.783], [4.618, 9.341, 12.626], [6.965, 6.523, 7.138], [9.089, 10.02, 9.986], [4.805, 4.843, 9.799], [1.177, 6.237, 9.861], [5.476, 10.496, 8.738], [8.094, 6.802, 9.534], [4.266, 1.364, 6.776], [8.49, 2.088, 7.145], [3.159, 6.142, 6.12], [2.283, 10.496, 5.804], [5.243, 0.545, 10.249], [1.405, 5.398, 12.486], [1.145, 2.345, 10.349], [5.111, 6.277, 10.537], [9.384, 10.019, 6.765], [2.674, 8.983, 6.318], [4.204, 9.258, 6.895], [2.622, 1.268, 6.788], [8.585, 3.684, 6.801], [8.774, 4.814, 7.982], [2.877, 6.382, 7.707], [2.289, 1.217, 9.95], [6.706, 0.15, 6.568], [2.934, 7.616, 5.436], [1.292, 8.655, 7.149], [0.588, 9.786, 13.262], [8.154, 0.487, 7.296], [1.854, 2.555, 6.209], [8.353, 8.98, 10.988], [3.219, 4.643, 9.575], [4.832, 7.754, 12.776], [5.28, 3.741, 10.885], [9.471, 7.399, 7.368], [7.582, 1.898, 12.101], [7.084, 4.106, 6.21], [7.222, 6.91, 12.015], [10.337, 2.09, 11.332], [6.563, 1.192, 10.988], [8.104, 3.954, 18.046], [10.009, 3.853, 5.955], [5.543, 4.683, 8.358], [3.067, 9.652, 13.089], [9.8, 6.794, 11.584], [8.406, 7.348, 11.015], [5.393, 5.267, 12.993], [1.695, 9.487, 12.144], [2.164, 1.002, 8.348], [5.647, 6.557, 12.056], [2.068, 5.464, 8.77], [4.0, 3.074, 13.259], [3.88, 1.482, 10.256], [8.27, 0.901, 13.216], [8.352, 6.4, 8.0], [6.032, 5.204, 6.884], [10.206, 9.215, 9.141], [9.337, 3.298, 22.919], [1.831, 10.159, 22.301], [0.127, 3.189, 18.679], [7.706, 4.249, 20.971], [0.976, 5.648, 18.585], [0.516, 8.71, 20.219], [3.273, 8.559, 22.749], [4.836, 5.112, 17.033], [7.415, 6.834, 22.097], [10.176, 9.364, 17.065], [9.915, 8.642, 24.564], [5.914, 3.719, 21.82], [1.862, 1.564, 24.226], [3.042, 1.522, 22.563], [9.997, 4.601, 17.046], [4.888, 5.651, 21.782], [6.14, 4.511, 18.334], [4.091, 3.341, 22.715], [8.648, 1.38, 22.715], [9.601, 10.189, 20.109], [9.189, 6.712, 19.793], [6.772, 4.715, 23.46], [5.944, 10.135, 21.556], [4.633, 0.661, 20.363], [9.728, 6.992, 22.678], [7.174, 7.706, 24.49], [5.899, 6.579, 23.539], [2.799, 3.493, 18.382], [9.842, 10.134, 22.424], [1.466, 3.514, 22.426], [1.942, 8.61, 24.379], [6.748, 1.86, 21.862], [0.915, 7.89, 16.911], [0.588, 6.885, 24.139], [1.685, 6.774, 22.44], [1.009, 10.378, 15.93], [7.576, 7.761, 19.43], [2.55, 5.327, 20.659], [1.854, 4.99, 24.448], [2.685, 5.483, 17.364], [9.587, 2.803, 16.19], [9.665, 1.615, 20.954], [7.814, 1.816, 17.002], [1.269, 4.459, 16.13], [8.681, 5.202, 22.68], [8.997, 8.396, 15.626], [1.524, 3.71, 20.176], [5.846, 2.498, 17.758], [0.538, 6.665, 20.389], [2.985, 5.135, 22.74], [0.473, 3.347, 24.12], [0.502, 0.229, 18.605], [8.344, 8.502, 23.086], [9.857, 1.382, 24.407], [4.285, 2.055, 18.968], [5.711, 8.682, 19.792], [7.912, 9.275, 20.92], [7.341, 10.296, 23.083], [4.593, 7.047, 20.194], [9.878, 5.173, 24.46], [8.76, 9.186, 18.524], [5.358, 8.35, 22.302], [10.281, 4.649, 20.853], [3.113, 8.309, 20.782], [3.903, 6.726, 23.801], [4.269, 10.483, 22.987], [8.297, 1.382, 18.862], [8.807, 5.792, 15.995], [8.943, 3.146, 19.849], [2.429, 1.864, 20.528], [5.151, 3.689, 19.93], [0.649, 10.232, 24.013], [0.483, 2.396, 12.804], [7.413, 9.877, 14.631], [3.061, 6.516, 15.668], [4.223, 0.752, 15.321], [3.671, 6.968, 18.418], [6.367, 0.78, 15.945], [2.002, 8.415, 15.13], [3.894, 9.194, 15.819], [10.394, 1.023, 14.409], [5.463, 10.249, 13.637], [1.408, 1.888, 17.179], [2.345, 10.07, 19.749], [3.241, 0.79, 17.826], [2.039, 3.805, 13.839], [6.272, 6.133, 19.476], [6.725, 7.571, 14.988], [8.906, 0.366, 16.059], [4.968, 7.388, 16.398], [2.234, 2.013, 15.164], [7.181, 7.29, 17.408]]}, "structure_after_r2SCAN": {"cell_angstrom": [10.5, 10.5, 30.0], "elements": "O O Si Si Si O O O Si O O Si O O Si O Si O Si Si O O O O O Si O Si O O O O Si O Si Si O O Si O O O O Si O O O O O O Si O O Si O O O O O O Si O Si O Si Si O O O Si Si O O O O O O O Hf O O Hf O Hf O Hf Hf O Hf O Hf Hf O O Hf O O O Hf O O O O O O Hf O O Hf O O Hf O O Hf O Hf O Hf O Hf Hf Hf O Hf O Hf O O O Hf O O O O O O O O O Hf O O Hf O Dy O Dy O O Dy O Dy O Dy Sm O Sm O O O Dy O O", "tags": "11100011100110011011101000011110000000100010011110101111001111101011100022111121112122111221121122212221122111211111211112212211121212112211111211111111111111111111", "positions_angstrom": [[4.768, 9.71, 11.016], [9.849, 0.613, 10.861], [0.848, 6.562, 11.35], [5.177, 0.056, 7.175], [10.236, 8.836, 7.561], [8.065, 0.122, 8.874], [6.688, 2.99, 12.893], [1.873, 10.467, 10.787], [7.817, 7.072, 15.71], [1.141, 4.42, 7.954], [4.697, 5.555, 5.994], [5.288, 3.715, 12.51], [8.748, 2.768, 11.21], [2.021, 5.082, 5.59], [1.091, 3.98, 6.388], [1.634, 7.967, 11.6], [4.492, 9.333, 12.544], [6.965, 6.523, 7.138], [9.088, 10.028, 9.974], [4.799, 4.854, 9.79], [1.101, 6.256, 9.768], [5.476, 10.496, 8.738], [8.063, 6.811, 9.521], [4.266, 1.364, 6.776], [8.49, 2.088, 7.145], [3.159, 6.142, 6.12], [2.283, 10.496, 5.804], [5.182, 0.564, 10.225], [1.375, 5.472, 12.368], [1.102, 2.406, 10.265], [5.093, 6.294, 10.502], [9.384, 10.019, 6.765], [2.674, 8.983, 6.318], [4.204, 9.258, 6.895], [2.622, 1.268, 6.788], [8.585, 3.684, 6.801], [8.774, 4.814, 7.982], [2.877, 6.382, 7.707], [2.261, 1.281, 9.929], [6.706, 0.15, 6.568], [2.934, 7.616, 5.436], [1.292, 8.655, 7.149], [0.452, 9.723, 13.118], [8.154, 0.487, 7.296], [1.854, 2.555, 6.209], [8.33, 9.006, 10.972], [3.205, 4.656, 9.595], [4.698, 7.744, 12.702], [5.286, 3.757, 10.869], [9.471, 7.399, 7.368], [7.544, 1.929, 12.011], [7.084, 4.106, 6.21], [7.161, 6.968, 11.988], [10.28, 2.148, 11.231], [6.491, 1.218, 10.95], [7.916, 3.871, 17.787], [10.009, 3.853, 5.955], [5.543, 4.683, 8.358], [2.949, 9.655, 13.012], [9.753, 6.829, 11.557], [8.357, 7.377, 10.994], [5.356, 5.286, 12.97], [1.603, 9.506, 12.038], [2.164, 1.002, 8.348], [5.595, 6.578, 12.028], [2.068, 5.464, 8.77], [4.042, 3.037, 13.239], [3.85, 1.54, 10.234], [8.204, 0.893, 13.09], [8.352, 6.4, 8.0], [6.032, 5.204, 6.884], [10.206, 9.215, 9.141], [9.092, 3.22, 22.646], [1.586, 10.08, 22.027], [-0.1, 3.113, 18.452], [7.461, 4.19, 20.701], [0.732, 5.556, 18.343], [0.279, 8.622, 19.935], [3.028, 8.48, 22.475], [4.603, 5.02, 16.79], [7.163, 6.769, 21.814], [10.0, 9.286, 16.852], [9.67, 8.564, 24.29], [5.677, 3.648, 21.555], [1.616, 1.485, 23.952], [2.797, 1.444, 22.289], [9.798, 4.508, 16.816], [4.644, 5.566, 21.516], [5.956, 4.448, 18.055], [3.845, 3.262, 22.441], [8.403, 1.301, 22.441], [9.379, 10.114, 19.852], [8.957, 6.647, 19.522], [6.527, 4.636, 23.186], [5.715, 10.052, 21.28], [4.434, 0.576, 20.053], [9.482, 6.914, 22.404], [6.929, 7.627, 24.217], [5.654, 6.5, 23.265], [2.58, 3.423, 18.144], [9.597, 10.055, 22.15], [1.221, 3.436, 22.152], [1.697, 8.532, 24.105], [6.51, 1.79, 21.572], [0.779, 7.822, 16.751], [0.343, 6.806, 23.865], [1.44, 6.696, 22.167], [0.86, 10.283, 15.745], [7.347, 7.684, 19.159], [2.324, 5.247, 20.379], [1.609, 4.911, 24.175], [2.473, 5.424, 17.155], [9.446, 2.7, 15.962], [9.436, 1.548, 20.699], [7.634, 1.724, 16.77], [1.093, 4.334, 15.96], [8.436, 5.124, 22.406], [8.844, 8.293, 15.426], [1.292, 3.632, 19.928], [5.637, 2.452, 17.481], [0.299, 6.584, 20.144], [2.74, 5.057, 22.466], [0.228, 3.268, 23.846], [0.276, 0.184, 18.358], [8.099, 8.423, 22.812], [9.612, 1.303, 24.133], [4.088, 2.014, 18.711], [5.471, 8.598, 19.529], [7.674, 9.206, 20.646], [7.096, 10.217, 22.809], [4.374, 6.952, 19.922], [9.633, 5.094, 24.186], [8.534, 9.11, 18.265], [5.113, 8.272, 22.028], [10.037, 4.583, 20.605], [2.859, 8.144, 20.537], [3.658, 6.647, 23.527], [4.024, 10.404, 22.713], [8.076, 1.304, 18.626], [8.649, 5.685, 15.698], [8.713, 3.079, 19.61], [2.249, 1.804, 20.247], [4.95, 3.641, 19.645], [0.404, 10.153, 23.739], [0.388, 2.452, 12.7], [7.302, 9.809, 14.446], [2.826, 6.359, 15.382], [4.033, 0.645, 15.234], [3.471, 6.933, 18.127], [6.219, 0.618, 15.812], [1.803, 8.333, 14.93], [3.699, 9.047, 15.63], [10.286, 1.007, 14.243], [5.342, 10.237, 13.537], [1.212, 1.845, 16.955], [2.201, 9.93, 19.385], [3.101, 0.762, 17.491], [2.023, 3.874, 13.776], [6.041, 6.053, 19.214], [6.581, 7.498, 14.732], [8.766, 0.284, 15.849], [4.784, 7.227, 16.062], [2.061, 1.899, 14.956], [6.993, 7.113, 17.14]]}, "notes_on_the_results": {"known_limit": "Where our DFT code holds a lanthanide's 4f shell in the core, it uses pslibrary's PAW files with an added f projector. That projector was set by agreement with VASP, so a repeat in VASP isn't wholly independent. "}, "run_times": ["melt and quench of 2 cells with the learned potential PET-MAD, 64 runs (164 atoms): 2,102 to 5,793 s each on 4 vCPUs (AMD EPYC, Intel Xeon).", "r²SCAN relaxation in our DFT code, 128 runs (164 atoms): 162 to 1,256 s each on 16 vCPUs (AMD EPYC, Intel Xeon).", "HSE06 single point in our DFT code, 4 runs (164 atoms): 432 to 1,277 s each on 16 vCPUs (AMD EPYC, Intel Xeon)."]}